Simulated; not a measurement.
{"formula": "Cd2ZnS3", "space_group": "Imm2", "property": "band gap under pressure", "method": {"name": "r²SCAN, from cells of slightly less and more volume with the shape and atoms relaxed, at 0 K", "program": "dft", "known_error": "In our tests of r²SCAN on nine mostly stiff crystals without moments, the gap's dE/d ln V was on average 1.0 eV from the measured one and its dE/dP 7 meV per GPa, though a soft crystal's error per GPa can be many times that."}, "notes": ["The remaining notes are on the crystal's structure and ground state.", "The gap in r²SCAN is typically 20 to 30% too narrow, by our tests."], "values": {"gap_slope_with_pressure_meV_per_GPa": 40.0, "gap_slope_with_log_volume_eV": -2.63, "least_direct_gap_slope_with_log_volume_eV": -2.63, "hydrostatic_bulk_modulus_GPa": 65.6}, "structure": {"cell": {"a": 4.013, "b": 12.119, "c": 5.743}, "sites": [["Cd", "4d", 0, 0.3368, 0], ["Zn", "2a", 0, 0, 0.0013], ["S", "2b", 0, 0.5, 0.7219], ["S", "4d", 0, 0.1578, 0.7689]], "relaxed_in": "r²SCAN", "starting_structure": "a calculated one from the Alexandria database"}, "ground_state": {"method": "r²SCAN", "program": "dft", "energy_above_hull_meV_per_atom": 12, "band_gap_eV": 1.77, "magnetic_order": "none"}, "notes_on_the_results": {"notes": ["With 2% less and more volume (steps of 0.02 in ln V), and the shape and atoms relaxed, the pressure changes by +1.37 and −1.25 GPa, which is a bulk modulus of 65.6 GPa. Each 1% of volume changes a by 0.37%, b by 0.33% and c by 0.29%.", "The r²SCAN gap changes by +52 meV when squeezed and by −53 meV when stretched, so dE/d ln V is −2.63 eV and dE/dP is 40.0 meV per GPa.", "The gap stays direct, so the least direct gap has nearly the same slope."]}, "run_times": {"this_property": ["r²SCAN relaxation in a fixed cell, 6 runs (6 atoms, 243 k-points): from 12 s (1 step) to 26 s (4 steps) on 4 vCPUs (AMD EPYC), summing to 1.9 min.", "r²SCAN single point with band energies, 3 runs (6 atoms, 64 k-points): from 8 s (bands at 30 k-points) to 10 s (bands at 58 k-points) on 4 vCPUs (AMD EPYC), summing to 26 s.", "Together these used 9.5 vCPU-minutes."]}}